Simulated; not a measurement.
{"formula": "C12H16O5", "space_group": "P-1", "property": "relaxed structure and formation energy", "method": {"name": "r²SCAN+rVV10", "program": "dft", "known_error": "On molecular and organic crystals with hydrogen in our tests, none with a Hubbard U, it put 14 formation energies 0.1 eV per atom below their measured enthalpies, and made volumes 5% too small, on average. Its competing phases and elements may have used any of our builds. Put on one zero, their energies agreed within 0.13 meV per atom in nine of ten, but about one magnetic run in fifty ended in another state."}, "notes": ["The hull is built from a list of measured and predicted phases of these elements, in the same method. Most of those were relaxed by a learned potential and then loosely by DFT, which in a few left the potential's cell as it was.", "The formation energy leaves out zero-point energy, which matters with so much hydrogen.", "The cohesive energy is relative to free atoms, and not to free molecules.", "An organic compound can lie far above the hull and still keep, since its bonds change only over high barriers.", "The groups are judged by their atoms' distances, and leave out bonds to metals.", "A label such as C1 counts that element's sites, in the structure's order.", "The formation energy is relative to graphite, H₂ molecules and O₂ molecules.", "Our list of phases has no other structure of this formula, so none was compared.", "In a crystal of molecules, the gap in r²SCAN+rVV10 was typically 35 to 45% narrower than by G₀W₀ in our tests."], "structure": {"cell": {"a": 6.155, "b": 9.826, "c": 10.56, "alpha": 112.09, "beta": 95.37, "gamma": 103.15}, "sites": [["C", "2i", 0.002, 0.2931, 0.4149], ["C", "2i", 0.0054, 0.1824, 0.0638], ["C", "2i", 0.0389, 0.3318, 0.8837], ["C", "2i", 0.0581, 0.3013, 0.6369], ["C", "2i", 0.0571, 0.4094, 0.7849], ["C", "2i", 0.1734, 0.7381, 0.0987], ["C", "2i", 0.1634, 0.8258, 0.4457], ["C", "2i", 0.19, 0.8136, 0.0103], ["C", "2i", 0.2272, 0.7967, 0.5753], ["C", "2i", 0.2181, 0.2544, 0.0493], ["C", "2i", 0.2342, 0.3272, 0.9589], ["C", "2i", 0.3544, 0.9369, 0.7048], ["H", "2i", -0.0074, 0.122, 0.1312], ["H", "2i", 0.0083, 0.6346, 0.6409], ["H", "2i", 0.0854, 0.5424, 0.2203], ["H", "2i", 0.1047, 0.2166, 0.3687], ["H", "2i", 0.1357, 0.9388, 0.4775], ["H", "2i", 0.2136, 0.5038, 0.8211], ["H", "2i", 0.2554, 0.0192, 0.7342], ["H", "2i", 0.2972, 0.8222, 0.385], ["H", "2i", 0.3263, 0.732, 0.1538], ["H", "2i", 0.3568, 0.8686, -0.0008], ["H", "2i", 0.337, 0.5515, 0.6109], ["H", "2i", 0.3709, 0.2543, 0.1094], ["H", "2i", 0.392, 0.9048, 0.7907], ["H", "2i", 0.3998, 0.381, 0.9458], ["H", "2i", 0.5017, 0.3343, 0.6145], ["H", "2i", 0.5154, 0.9924, 0.6862], ["O", "2i", 0.1052, 0.3904, 0.5578], ["O", "2i", 0.224, 0.2209, 0.6327], ["O", "2i", 0.3673, 0.6938, 0.5287], ["O", "2i", 0.4466, 0.653, 0.6387], ["O", "2i", 0.4437, 0.3337, 0.698]], "relaxed_in": "r²SCAN+rVV10", "before_relaxation": {"source": "a measured one from the Crystallography Open Database", "space_group": "P-1", "cell": {"a": 6.33, "b": 10.05, "c": 10.701, "alpha": 112.38, "beta": 96.09, "gamma": 103.8}, "sites": [["C", "2i", 0.0017, 0.2937, 0.4157], ["C", "2i", 0.0134, 0.1869, 0.0585], ["C", "2i", 0.0511, 0.3319, 0.881], ["C", "2i", 0.0651, 0.3016, 0.6356], ["C", "2i", 0.0719, 0.4086, 0.7835], ["C", "2i", 0.1564, 0.7317, 0.0999], ["C", "2i", 0.1558, 0.8232, 0.4461], ["C", "2i", 0.1751, 0.805, 0.0122], ["C", "2i", 0.2214, 0.7967, 0.5753], ["C", "2i", 0.2216, 0.2526, 0.0428], ["C", "2i", 0.2405, 0.3239, 0.9537], ["C", "2i", 0.347, 0.9374, 0.7045], ["H", "2i", 0.0004, 0.1363, 0.1177], ["H", "2i", 0.0192, 0.6459, 0.6365], ["H", "2i", 0.0511, 0.5464, 0.2178], ["H", "2i", 0.0889, 0.2266, 0.3705], ["H", "2i", 0.1356, 0.9244, 0.4727], ["H", "2i", 0.2141, 0.4918, 0.8192], ["H", "2i", 0.2552, 0.0055, 0.7287], ["H", "2i", 0.2714, 0.8151, 0.3905], ["H", "2i", 0.2868, 0.7251, 0.1469], ["H", "2i", 0.318, 0.8494, 0.0011], ["H", "2i", 0.347, 0.5707, 0.6129], ["H", "2i", 0.3518, 0.249, 0.0929], ["H", "2i", 0.3811, 0.9095, 0.781], ["H", "2i", 0.3837, 0.3674, 0.9424], ["H", "2i", 0.486, 0.325, 0.6179], ["H", "2i", 0.4862, 0.9883, 0.6876], ["O", "2i", 0.1101, 0.3899, 0.5586], ["O", "2i", 0.2231, 0.2204, 0.6289], ["O", "2i", 0.3588, 0.6978, 0.5293], ["O", "2i", 0.4391, 0.6609, 0.6417], ["O", "2i", 0.444, 0.3315, 0.694]]}}, "values": {"formation_energy_eV_per_atom": -0.206, "energy_above_hull_meV_per_atom": 338, "cohesive_energy_eV_per_atom": 4.57, "band_gap_eV": 4.45, "gap_is_direct": false, "least_direct_gap_eV": 4.46, "density_g_per_cm3": 1.41, "volume_Å3_per_atom": 8.56, "magnetic_order": "none", "covalent_groups_of_non_metals_per_formula_unit": {"C12H16O5": 1}, "dimensions_of_bonding": 0, "is_polar": false, "nearest_neighbours_Å": {"H–O": 0.98, "C–H": 1.08, "C–C": 1.39, "C–O": 1.42}, "neighbours": {"C1": "2 H at 1.09 and 1.10 Å (110° apart), 1 O at 1.43 Å and 1 C at 1.52 Å (O–C–C 103°)", "C2, C6, C8, C10 and C11": "1 H at 1.08 Å and 2 C at 1.39 to 1.40 Å (C–C–C 120 to 121°)", "C3": "3 C (2 at 1.40 and 1 at 1.50 Å)", "C4": "2 O at 1.42 Å and 2 C at 1.53 and 1.54 Å", "C5 and C7": "2 H at 1.09 Å (107 to 108° apart) and 2 C at 1.50 to 1.54 Å (C–C–C 105 to 113°)", "C9": "1 O at 1.45 Å and 3 C (1 at 1.51, 1 at 1.52 and 1 at 1.53 Å)", "C12": "3 H at 1.09 Å and 1 C at 1.51 Å", "H1, H2, H3, H4, H5, H6, H7, H8, H9, H10, H12, H13, H14 and H16": "1 C at 1.08 to 1.10 Å", "H11 and H15": "1 O at 0.98 to 0.99 Å, facing 1 O at 1.74 Å (O–H···O 167 to 169°)", "O1": "2 C at 1.42 and 1.43 Å (108° apart)", "O2 and O3": "1 C at 1.42 to 1.45 Å and 1 O at 1.44 to 1.45 Å (C–O–O 108 to 111°)", "O4 and O5": "1 H at 0.98 to 0.99 Å and 1 O at 1.44 to 1.45 Å"}, "lowest_mixture_of_other_formulas": [{"formula": "H2O", "space_group": "R-3", "share_of_atoms": 0.455, "formation_energy_eV_per_atom": -1.067, "structure_is_from": "the Materials Project"}, {"formula": "C", "share_of_atoms": 0.318}, {"formula": "CH4", "space_group": "I-43m", "share_of_atoms": 0.227, "formation_energy_eV_per_atom": -0.258, "structure_is_from": "the Materials Project"}], "energy_above_that_mixture_meV_per_atom": 338}, "measured": ["Measured at 100 K: a = 6.330 Å, b = 10.050 Å, c = 10.701 Å, α = 112.38°, β = 96.09° and γ = 103.80° (Kandur et al., Organic letters, 2014; COD 1515880). The relaxed volume is 5.3% smaller. In the measured cell, the relaxed fractional coordinates put every atom but H within 0.13 Å of its measured place, and every H within 0.29 Å. A measured place of H is often rough, above all where it was found with X-rays, which hardly see H and put it too near the atom that it is bonded to."], "notes_on_the_results": {"notes": ["DFT reaches this structure both by itself and after a learned potential has taken the relaxation's first steps. No distortion of lower symmetry was looked for, except any that an order of spins or orbitals brings, so the crystal may be unstable against one.", "Its volume ends 5% smaller than in the measured structure from which it began. The calculation leaves out thermal and zero-point expansion.", "The strongest bonds, judged by their lengths, form separate C₁₂H₁₆O₅ groups, and the shortest contact between those is H–O at 1.74 Å. Between atoms other than H it is O–O at 2.71 Å.", "No moments survive from a start with parallel spins.", "The band gap is indirect, from the zone-boundary point k = (0, 0, 0.5) to a point near k = (−0.35, 0.02, 0.59). The least direct gap lies at a point near k = (−0.31, 0.01, 0.56). Here k is in the reciprocal axes of the conventional cell."]}, "run_times": {"relaxation_and_ground_state": ["The learned potential PET-MAD, first guess at the structure, which DFT may not use (66 atoms): 44 s on 4 vCPUs (AMD EPYC).", "r²SCAN+rVV10 single point, 2 runs (66 atoms, spin-polarised): 14 s (16 k-points) and 17 s (24 k-points) on 16 vCPUs (AMD EPYC).", "r²SCAN+rVV10 relaxation, 4 runs (66 atoms): from 18 s (12 k-points, 13 steps) to 37 s (16 k-points, 16 steps) on 16 vCPUs (AMD EPYC), summing to 2.0 min.", "r²SCAN+rVV10 single point with band energies, 2 runs (66 atoms, 24 k-points): 18 s (bands at 53 k-points) and 23 s (bands at 54 k-points) on 16 vCPUs (AMD EPYC).", "Together these used 54 vCPU-minutes."]}}